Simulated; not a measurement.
{"formula": "Gd3ONSe2", "space_group": "C2/m", "property": "electric field gradients and quadrupole couplings", "method": {"name": "r²SCAN", "program": "dft", "known_error": "In our tests on 74 crystals, none a known magnet or with a U, 83 quadrupole couplings lay typically 10% from the measured ones, but small ones can be far off, and in four salts with nearly degenerate d orbitals Fe's Mössbauer splittings were mostly 1.6 to 3 times too large."}, "notes": ["The gradients are for atoms at rest. Vzz is the tensor's principal value of largest size. A coupling is the size of eQVzz/h, for the isotope's tabulated quadrupole moment Q (Stone, IAEA, INDC(NDS)-0833, 2021). A site's number counts its element's sites in the structure's order.", "Spin–orbit coupling is left out, which can move the gradients at and beside Gd. In our tests it moved some heavy elements' by next to nothing, and Bi's in Bi₂Se₃ by over half.", "The gradient at Gd1, Gd2 and Gd3 is less sure than the known error says: in our tests on three metals, Gd's was 0.4 to 1.6 times the measured one.", "The gradients are those of the magnetic state, whose order, uneven filling of the orbitals or slight distortion can give a site a gradient or an asymmetry that the structure's symmetry forbids. Where it makes a site's atoms differ, the largest is given. An NQR line leaves out the hyperfine field of that order, which would split it.", "The remaining notes are on the crystal's structure and ground state.", "The gap in r²SCAN is typically 20 to 30% too narrow, by our tests.", "r²SCAN can choose the wrong magnetic order, or give one to a crystal that really has none."], "caution": "The crystal's structure or ground state is in some doubt; see the notes after the results.", "structure": {"cell": {"a": 15.625, "b": 3.953, "c": 9.8, "beta": 97.49}, "sites": [["Gd", "4i", 0.0448, 0, 0.2611], ["Gd", "4i", 0.1963, 0, 0.6745], ["Gd", "4i", 0.3912, 0, 0.054], ["O", "4i", 0.4647, 0, 0.8608], ["N", "4i", 0.0972, 0, 0.8115], ["Se", "4i", 0.2124, 0, 0.1504], ["Se", "4i", 0.3714, 0, 0.5267]], "relaxed_in": "r²SCAN", "starting_structure": "a calculated one from the Materials Project"}, "values": {"sites": {"Gd1": {"Vzz_1e21_V_per_m2": 24.2, "asymmetry": 0.11, "isotope": "155Gd", "quadrupole_coupling_size_MHz": 743, "highest_NQR_line_MHz": 372}, "Gd2": {"Vzz_1e21_V_per_m2": -12.8, "asymmetry": 0.16, "isotope": "155Gd", "quadrupole_coupling_size_MHz": 392, "highest_NQR_line_MHz": 197}, "Gd3": {"Vzz_1e21_V_per_m2": 4.04, "asymmetry": 0.1, "isotope": "155Gd", "quadrupole_coupling_size_MHz": 124, "highest_NQR_line_MHz": 62.2}, "O": {"Vzz_1e21_V_per_m2": -1.6, "asymmetry": 0.71, "isotope": "17O", "quadrupole_coupling_size_MHz": 0.992, "highest_NQR_line_MHz": 0.275}, "N": {"Vzz_1e21_V_per_m2": -1.65, "asymmetry": 0.09, "Vzz_axis": "at 33° to its shortest bond (to Gd)", "isotope": "14N", "quadrupole_coupling_size_MHz": 0.814, "highest_NQR_line_MHz": 0.628}, "Se1": {"Vzz_1e21_V_per_m2": 5.52, "asymmetry": 0.05}, "Se2": {"Vzz_1e21_V_per_m2": 1.3, "asymmetry": 0.12}}}, "ground_state": {"method": "r²SCAN", "program": "dft", "energy_above_hull_meV_per_atom": 1, "magnetic_order": "antiferromagnetic", "kind_of_order_is_decided_in_this_method": false}, "notes_on_the_results": {"notes": ["By Löwdin's projections, N's p orbital along the axis of Vzz holds 1.41 electrons, and the two across it 1.39 each on average. These counts move charge from anions to cations, so they compare only between sites with like neighbours, and to about 0.03 electron. In our tests an imbalance of under 0.2 electron followed the gradient poorly.", "The remaining notes are on the crystal's structure and ground state.", "The magnetic order is undecided, since the lowest states are too close to rank with confidence."]}, "run_times": {"this_property": ["r²SCAN single point with electric field gradients (28 atoms, 80 k-points, spin-polarised): 79 s on 16 vCPUs (AMD EPYC).", "r²SCAN single point (28 atoms, 80 k-points, spin-polarised): 92 s on 16 vCPUs (AMD EPYC).", "Together these used 46 vCPU-minutes."]}}